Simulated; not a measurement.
{"formula": "Ca3(PO4)2", "space_group": "R-3m", "property": "point defect", "of": {"defect": "La on Ca's site", "site": ["Ca", "3a", 0, 0, 0]}, "method": {"name": "r²SCAN supercell at one k-point, searched from several starting structures in PBEsol, corrected for its size, and set against HSE06's band edges", "program": "VASP 6.6.1, with our DFT code for the band edges and the permittivity, and pydefect 0.10.1 for the correction"}, "notes": ["This La has its usual valence at a charge of +1, so at −3 the last electrons may be trapped on the host's atoms beside it. Only the nearest neighbours are listed, so longer bonds may be left out.", "The remaining notes are on the crystal's structure and ground state.", "The measured crystal that matches it was made under high pressure, and may be only metastable at normal pressure.", "A real form can lie above another if it is made at high pressure or temperature. DFT can also misrank two forms, as r²SCAN puts rutile above anatase, and hcp Co above bcc.", "The gap in r²SCAN is typically 20 to 30% too narrow, by our tests."], "caution": "Some of these results are doubtful; see the notes after them.", "values": {"stable_charges": null, "transition_levels": null, "formation_energy_with_fermi_level_at_valence_band_top_eV": null, "formation_energy_with_fermi_level_in_mid_gap_eV": null}, "structure": {"cell": {"a": 5.245, "c": 18.638}, "sites": [["Ca", "3a", 0, 0, 0], ["Ca", "6c", 0, 0, 0.2032], ["P", "6c", 0, 0, 0.4051], ["O", "6c", 0, 0, 0.3233], ["O", "18h", 0.1602, 0.8398, 0.567]], "relaxed_in": "r²SCAN", "starting_structure": "a measured one from the Crystallography Open Database"}, "ground_state": {"method": "r²SCAN", "program": "our DFT code", "energy_above_hull_meV_per_atom": 15, "magnetic_order": "none"}, "notes_on_the_results": {"notes": ["Charges from +1 to −3 were calculated, in a supercell of 78 atoms whose images lie 10.1 Å apart. There, at one mean-value k-point, away from Γ, VASP relaxed 20 defect structures with PBEsol, and then, with r²SCAN, the best at each charge that the defect held. A relaxation stops, often at its first step in the second functional, once it is predicted to gain under 4 meV more in the first or 8 meV in the second, and that gain is counted. One that runs out of steps may have up to 50 meV left. The size correction (after Kumagai and Oba) uses a static permittivity of 9 to 35 by axis. Of two sites it is on the one that is lowest at a charge of +1, by 0.37 eV in PBEsol. Its other charges were started only there, and on another site its levels may differ.", "The band edges are HSE06's, by our DFT code, 7.5 eV apart. Aligned by the mean electrostatic potential, HSE06's valence-band top lies 0.82 eV below r²SCAN's, and its conduction-band bottom 0.34 eV above r²SCAN's, whose gap is 6.32 eV with the supercell's settings. Unless it is said below, a deep level stays put while those edges move, so its depth changes by that edge's shift.", "The defect's levels aren't settled, since at a charge of 0 a run didn't finish or didn't settle.", "The study goes on without counting those runs of the defect, so none of the numbers below is settled. As the Fermi level rises through the gap, the defect's charge goes from +1 to 0, then −3. (+1/0) lies 5.56 eV above the valence-band top and 1.92 eV below the conduction-band bottom: its electron traps itself on a single La (one with 12 O neighbours). That comes from the closed shell's own orbital, counted from the band edge, which avoids the self-interaction that spreads such a carrier. This level moves with that edge, so HSE06's shift is no part of its depth. (0/−3) isn't settled: it comes out 6.80 eV above the valence-band top and 0.69 eV below the conduction-band bottom, but would move towards the trapped electron's level by as much as that one is too deep, divided by its change of charge. The crossing (+1/−3) doesn't depend on that, and lies 6.49 eV above the valence-band top. A missing state could only deepen the donor level.", "At a charge of +1, it has 12 O at 2.50 to 2.89 Å, where Ca had 12 O at 2.43 to 3.03 Å. At a charge of −3, it has 8 O at 2.40 to 2.90 Å and 2 P at 2.91 Å, where Ca had 7 O at 2.43 to 3.03 Å, and lies 0.3 Å off the site, and one O atom has moved 1.0 Å away from the defect's site. At a charge of 0 the defect has the trapped electron. 100% of its orbital is on one La. The La's 12 bonds to O, of 2.50 to 2.89 Å, lengthen by between 0.06 and 0.14 Å.", "Formation energy, not settled: −0.26 eV with the Fermi level in mid-gap (−4.01 eV at the valence-band top and −0.50 eV at the conduction-band bottom), under the conditions of growth that favour the defect most, with chemical potentials, counted from the elements at 0 K, of −3.87 eV for La and −2.93 eV for Ca, in equilibrium with solid Ca₁₀O(PO₄)₆ from the Materials Project, solid LaP₅ from the Materials Project and solid LaPO₄ from the Materials Project. Where the energy is below zero, the defect would form until it had moved the Fermi level.", "At a charge of 0 the defect can capture a hole from the valence-band top, which frees 5.56 eV. Its luminescence isn't settled, since its levels aren't, so these numbers are only for information. The atoms then move, by 2.1 amu^½ Å in mass-weighted distance, and give 1.12 eV to phonons, so the emission peaks at 4.44 eV. Of that relaxation, 0.57 eV is the correction for the cell's size, mostly for the ions' polarisation beyond it. The motion and its forces are only those within the cell. By the forces that set off that motion, the phonons' mean energy is 69 meV, and so the Huang–Rhys factor is 16. That makes the band 0.66 eV wide at half its height in the cold, and 0.70 eV at 300 K. The two states' parabolas cross 4.4 eV up, which is the classical barrier to capture without light. Any error in HSE06's gap passes into these energies.", "At a charge of 0 at least one starting structure didn't settle, or rearranged the whole cell, and is left out. Where La has a partly filled d or f shell, its levels are less sure, since r²SCAN misplaces such a shell.", "The remaining notes are on the crystal's structure and ground state.", "The crystal lies 15 meV per atom above another structure of this formula, one from the Materials Project in space group R3."], "on_the_method": {"known_error": "Twenty donors' levels were 0.15 eV from measured ones on average, but the seven deeper than 0.1 eV were 0.4 off and the worst 1.4; formation energies were 0.5 eV off for Schottky and Frenkel pairs, nearly all in halides, and a like calculation of neutral oxygen vacancies was 0.8 eV off."}}, "run_times": {"this_property": ["Our DFT code, r²SCAN single point (13 atoms, 108 k-points): 6 s on 4 vCPUs (Intel Xeon).", "Our DFT code, HSE06 single point with band energies (13 atoms, 36 k-points, bands at 1 k-point): 14 s on 16 vCPUs (AMD EPYC).", "Our DFT code, r²SCAN single point with band energies (13 atoms, 196 k-points, bands at 4 k-points): 7 s on 4 vCPUs (Intel Xeon).", "Our DFT code, r²SCAN DFPT Γ-point phonons, permittivity and Born charges with their ground state (13 atoms, 108 k-points, further k-points of its own for the field's response): 18 s on 16 vCPUs (AMD EPYC).", "pydefect, finite-size charge corrections, 27 runs: 2 to 4 s each on 4 vCPUs, summing to 72 s.", "Its runs, timed or not, include those on the perfect crystal, and any on an element, but not those behind its hull of competing phases."]}}